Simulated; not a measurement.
{"formula": "ScAl3", "space_group": "Pm-3m", "property": "dilute substitutional solute", "of": {"solute": "Bi"}, "method": {"name": "r²SCAN supercell, relaxed in a fixed cell and corrected for its strain", "program": "dft", "known_error": "In pure non-magnetic metals, plain r²SCAN missed 22 measured heats of solution by 0.13 eV on average and up to 0.5, 32 changes of volume by 0.6 Å³ and up to 3.8, with transition metals' the worst, and 18 bindings with a vacancy by 0.07 eV and up to 0.2, and all three heats at saturation were 0.3 to 0.7 eV too high; no compound was checked."}, "notes": ["One atom of Bi took the place of one of Al or Sc in a supercell of 48 atoms that repeats every 10.0 Å, and the atoms were relaxed in the fixed cell. Each of two unlike sites was calculated.", "No site between the atoms was calculated. Each relaxation kept its starting symmetry, so a lower form with less would have been missed. Zero-point motion and the entropy of vibrations are left out."], "caution": "Some of these results are doubtful; see the notes after them.", "structure": {"cell": {"a": 4.086}, "sites": [["Sc", "1a", 0, 0, 0], ["Al", "3c", 0, 0.5, 0.5]], "relaxed_in": "r²SCAN", "starting_structure": "a calculated one from the Materials Project"}, "values": {"replaces": "Al", "heat_of_solution_from_its_element_eV": 1.44, "chemical_potential_of_the_replaced_atom_for_that_heat_from_its_element_eV": -0.33, "heat_of_solution_at_saturation_eV": 1.7, "change_of_volume_Å3_per_solute_atom": 13.5, "strongest_binding_with_a_neighbouring_vacancy_that_is_not_rare_at_that_chemical_potential_eV": 0.66, "that_vacancy_is_of": "Al"}, "ground_state": {"method": "r²SCAN", "program": "dft", "energy_above_hull_meV_per_atom": 0, "magnetic_order": "none"}, "notes_on_the_results": {"notes": ["Its heat of solution on Al is 1.44 eV, counted from rhombohedral Bi (space group R-3m). That is for the growth of the host that favours the solute most, with a chemical potential, counted from the element at 0 K, of −0.33 eV for Al, in equilibrium with solid ScAl₂ from the Materials Project. It would be 3.09 eV on Sc, in the growth that favours each. So those differences aren't site preferences. In a growth in which the host is poorest in Al, the Bi prefers the site of Al to that of Sc by 2.65 eV. In a growth in which the host is poorest in Sc, the Bi prefers the site of Al to that of Sc by 1.31 eV. At saturation the heat on Al is 1.70 eV, with chemical potentials, counted from the elements at 0 K, of 0.00 eV for Bi and −0.07 eV for Al, in equilibrium with elemental Bi and solid ScBi from our own calculations. That heat depends on how stable solid ScBi really is, for which only a predicted structure was used. The higher that is, the less dissolves.", "Relaxing moves the nearest atoms: 4 Sc by 0.02 Å outwards on average; 8 Al by 0.13 Å outwards on average. By the cell's stress and the host's bulk modulus, each atom of Bi would swell the crystal by 13.5 Å³, or 79% of a mean atom's volume. For the fixed cell's strain, 0.04 eV has been taken off its energy there. For so large a misfit, larger cells changed the heats by up to 0.2 eV in our tests. No moment was put on the solute.", "Its binding energy with a vacancy of Al at 2.89 Å is 0.66 eV, so they attract. There the Bi, which is on Al, moves 0.18 Å towards the empty site. With other neighbours it is 0.49 eV for Sc at 2.89 Å. Each is counted from the solute and the vacancy in cells of their own, with every cell corrected for its strain. A lone vacancy takes 1.19 eV on Al and 1.53 eV on Sc, in the growth for which the heat of solution is given. A kind that takes over 0.3 eV more than the cheapest is rare, and its binding doesn't count.", "The remaining notes are on the crystal's structure and ground state.", "Learned potentials relaxed some other structures of this formula and put them higher, and DFT didn't calculate them, so one may still be lower."]}, "run_times": {"this_property": ["Choice of a supercell: 2 s on 16 vCPUs (Intel Xeon).", "r²SCAN single point, 3 runs (4 atoms, 2,304 k-points): 13 to 18 s each on 4 vCPUs (AMD EPYC), summing to 48 s.", "r²SCAN single point, 12 runs: from 25 s (48 atoms, 3×3×3 k-mesh, spin-polarised) to 2.5 min (47 atoms, 192 k-points) on 16 vCPUs (AMD EPYC), summing to 13 min.", "r²SCAN relaxation in a fixed cell, 12 runs (3×3×3 k-mesh): from 14 s (48 atoms, 3 steps) to 40 s (47 atoms, 5 steps) on 16 vCPUs (AMD EPYC), summing to 4.7 min.", "Together these used 4.8 vCPU-hours.", "Its runs, timed or not, include those on the perfect crystal, but not any shared ones behind its elements' energies and its competing phases."]}}